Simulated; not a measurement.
{"what": "Modifying a surface, as before an etch: added Cl, on bare Ge(111), with adatoms and rest atoms (2×2)", "coverage": "6 Cl atoms in the cell, which is 3.6 per nm², or 1/2 for each (1×1) cell of the unreconstructed face", "series": "The coverage changes, through 2, 4, 6, 8, 12, 16, 18 and 24 in the cell.", "method": "Plane-wave PAW DFT in our DFT code, with a smooth cutoff centred on 570 eV, a Γ-centred 3×3 mesh, a dipole correction, and Gaussian smearing of 0.02 eV, extrapolated to zero. Slabs and gases were relaxed in r²SCAN+rVV10. RPBE, rev-vdW-DF2 and HSE06 are single points on the r²SCAN+rVV10 structures and lattice, and of those only rev-vdW-DF2 has dispersion. The cell keeps the untreated lattice, so a modified layer can be strained. Energies have no zero-point, thermal or spin–orbit terms, and none is a barrier. Each slab's energy had a search for lower electronic states, spin-polarised ones included (a lighter one in HSE06). Each gas is the lowest of a few shapes, in each functional's own lowest spin, which needn't be the measured ground state.", "starting_surface": "Ge₇₅H₁₂, over 166.3 Å². The slab was cut from the bulk crystal, with 3 bilayers, adatoms on T4 sites and an H-capped back. The lowest bilayer and its H are held. The (2×2) pattern is a model of the real face's larger c(2×8) reconstruction.", "search": "Basin hopping with short anneals, on the learned potentials PET-MAD-XS and PET-MAD-S (1.6), which have no spin, tried 6,166 structures, with the added atoms on the surface, in its bonds and beneath it. From the lowest, 200 more were tried on another learned potential. The lowest structures on like materials and at a neighbouring coverage (after a further search) were also tried here, first on a learned potential. The surface's own atoms could move, but none was added or lost. A structure didn't count if a molecule had come off, if two like added atoms had bonded, if one lay among the held atoms, or if it stood over 6 Å above the starting top. DFT calculated 21 of them and relaxed 15, with PET-MAD-S choosing the optimiser's steps. The lowest in this cell needn't be the real surface's form, nor one that it can reach.", "known_errors": "This kind's check against measurements passed for structures, and missed for energies and levels. In r²SCAN+rVV10, 25 bond lengths of adatoms on metals, Si and Ge were off by a mean 1.3% (0.03 Å), and the commonest site was right in all 30 layers, though for I on Ni(100) the lowest structure was a rebuilt one, and not the measured overlayer. It overbound H, O, Cl and I on metals by a mean 12% of the bond to the free atom (0.41 eV in 14 cases, against a mark of 8%), and by 28% in the four with a halogen. On those 14, rev-vdW-DF2 erred by 12% and RPBE by 5%. They take the lowest calculated coverage, which can be below the measured one. In r²SCAN+rVV10, eight changes of a work function, ionisation energy or electron affinity were off by a mean 38% (0.51 eV, against a mark of 25%), and 11 of 12 measured signs were right. The largest error was 87% (2.6 eV), for O on diamond, where the search found a rebuilt layer that the real surface needn't have. No binding energy was checked on a semiconductor. Against nine measured enthalpies of reactions among main-group gases, the bare electronic energies were off by a mean 2% (0.16 eV) in r²SCAN+rVV10, 8% in RPBE, 5% in rev-vdW-DF2 and 2% in HSE06. Against four of tungsten's fluorides, which also lack spin–orbit coupling, r²SCAN+rVV10 overbound by a mean 7% (0.9 eV). Removal energies haven't been checked against measurements, and aren't etch rates. They can jump by several eV between coverages, with how well the hole heals. Of about 1,600 whose remaining atoms another calculation also reached, a fifth were over 10% lower with the rest in its lowest known form. RPBE's removal energies can be far below the others'. In one test each on Si, TiN and HfO₂, relaxing the slabs in RPBE at its own volume raised them by 1, 5 and 19% (up to 0.65 eV), which closed under a fifth of that difference. A second search, twice as hard and from another seed, ended over 0.05 eV a cell above or below the first in 3 of 78 plain overlayers, and in 33 of 76 rebuilt layers. Those 33 differed by a median 3% of the mean reaction energy (0.04 eV), and four by over 10%. On the same structures and one k-point, VASP differed from our DFT code by a mean 0.7% in both 173 reaction energies (0.01 eV) and 100 removal energies (0.03 eV). Lower structures can still have been missed. A rebuilt layer's shift of levels depends on the structure that its search ended in, which all the methods share. In 76 such layers a second search moved it by a mean 22% (0.24 eV) in r²SCAN+rVV10, and by up to 2 eV, with a change of sign. It moved 78 plain overlayers' shifts by a mean 4%, and seven of those by 0.05 to 0.5 eV.", "lowest_structure_in_r²SCAN+rVV10": "Back bonds broken in the cell: 7. Added atoms that lie beneath a neighbour: 0. Atoms other than H, N, O, S and halogens that lie over 1.2 Å from the starting places that they best match: 2 Ge (up to 5.0 Å). New bonds among the surface's own atoms: 3 Ge–Ge.", "reaction_energies_eV (negative is downhill)": [{"reaction": "1/2 Cl₂(g) → Cl(surface)", "mean_from_the_starting_surface": {"r²SCAN+rVV10": -2.21, "RPBE": -1.72, "rev-vdW-DF2": -1.97, "HSE06": -2.04}, "methods_on_its_sign": "they agree", "mean_from_4_to_6_in_the_cell": {"r²SCAN+rVV10": -2.13, "RPBE": -1.63, "rev-vdW-DF2": -1.89, "HSE06": -1.91}}, {"reaction": "Cl(g) → Cl(surface)", "mean_from_the_starting_surface": {"r²SCAN+rVV10": -3.52, "RPBE": -3.02, "rev-vdW-DF2": -3.39, "HSE06": -3.34}, "methods_on_its_sign": "they agree"}, {"reaction": "HCl(g) → Cl(surface) + 1/2 H₂(g)", "mean_from_the_starting_surface": {"r²SCAN+rVV10": -1.25, "RPBE": -0.82, "rev-vdW-DF2": -1.11, "HSE06": -1.06}, "methods_on_its_sign": "they agree"}], "taking_off_an_atom": {"about": "The energy to take one atom of the surface into the gas, alone or with ligands from within 5 Å. PET-MAD-S ranked up to 12 unlike atoms that have enough within that reach, mostly with only their own and the nearest others, and DFT relaxed what the easiest of those left behind. That had no further search, so each value is an upper bound on its reaction's energy in this cell. A lone atom was taken from a modified site. Bonds and moves are net changes, since a like atom can drop into the hole. Only these products were tried.", "from_this_surface": [{"leaves_as": "GeCl(g)", "its_unpaired_electrons_in_r²SCAN+rVV10": 1, "energy_eV": {"RPBE": 2.05, "rev-vdW-DF2": 2.64, "HSE06": 3.0}, "methods_on_the_sign": "they agree", "bonds_cut": {"Ge–Ge": 2}, "net_bonds_gained_by_the_rest": {"Ge–Cl": 1}, "its_ligands": "It had 1 of its 1 ligand already. For this product no atom was tried with its neighbours' ligands, which could cost less.", "atoms_tried": 6, "largest_move_of_the_rest_Å": 0.68, "doubts": ["Some of these results are doubtful; see the notes after them."], "notes_on_the_results": {"doubts": ["It has little or no gap in r²SCAN+rVV10, and the mesh was chosen for a slab with one."]}}, {"leaves_as": "GeCl₂(g)", "its_unpaired_electrons_in_r²SCAN+rVV10": 0, "energy_eV": {"RPBE": 1.13, "rev-vdW-DF2": 1.85, "HSE06": 1.97}, "methods_on_the_sign": "they agree", "bonds_cut": {"Ge–Ge": 2, "Ge–Cl": 1}, "net_bonds_gained_by_the_rest": {"Ge–Cl": 1}, "its_ligands": "It had 1 of its 2 ligands, and took 1 from other atoms.", "atoms_tried": 12, "largest_move_of_the_rest_Å": 0.68}, {"leaves_as": "GeCl₄(g)", "its_unpaired_electrons_in_r²SCAN+rVV10": 0, "energy_eV": {"RPBE": 3.8, "rev-vdW-DF2": 4.89, "HSE06": 5.18}, "methods_on_the_sign": "they agree", "bonds_cut": {"Ge–Ge": 3, "Ge–Cl": 4}, "its_ligands": "It had none of its 4 ligands, and took 4 from other atoms.", "atoms_tried": 3, "largest_move_of_the_rest_Å": 0.6, "with_the_rest_in_its_lowest_known_form": {"about": "Another calculation reached a lower structure of the remaining atoms, by taking GeCl₂ off the surface with added Cl (4 in the cell). Getting there from this one may take several hops, which weren't calculated.", "energy_eV": {"r²SCAN+rVV10": 3.68, "RPBE": 2.44, "rev-vdW-DF2": 3.55, "HSE06": 3.17}}}], "from_the_starting_surface": [{"leaves_as": "Ge(g)", "its_unpaired_electrons_in_r²SCAN+rVV10": 2, "energy_eV": {"r²SCAN+rVV10": 4.41, "RPBE": 3.93, "rev-vdW-DF2": 4.42, "HSE06": 4.14}, "methods_on_the_sign": "they agree", "bonds_cut": {"Ge–Ge": 4}, "atoms_tried": 5, "largest_move_of_the_rest_Å": 0.51}]}, "the_modified_layer": {"about": "All in r²SCAN+rVV10, as means over each group. For the surface's own atoms, two numbers are the values before and after the modification. Bonds are judged by distance. A back bond joins two of the starting surface's atoms, other than H and terminal groups, and counts as broken once it's 25% longer or another atom has gone into it. ICOHP (more negative for a stronger covalent bond, and not a bond energy) and the bond order ICOBI come from our DFT code's own, still provisional projection, and compare only between bonds of the same elements. Bader's charges are left out where their basins are in doubt. Löwdin's depend on the projection, and show only trends.", "added_atoms": [{"atoms": "6 Cl, bonded to 1 Ge", "height_over_those_Å": 1.99, "Bader_charge_e": -0.56, "Löwdin_charge_e": -0.24, "Cl–Ge": {"length_Å": 2.187, "ICOHP_eV": -6.01, "ICOBI": 0.86}}], "lowest_and_highest_added_atom_over_the_starting_top_Å": [0.71, 1.61], "mean_distance_to_the_nearest_like_added_atom_Å": {"Cl": 4.25}, "the_surface's_atoms": [{"atoms": "6 Ge, bonded to 1 Cl of the added atoms", "rise_Å": -0.11, "Bader_charge_e": [0.02, 0.47], "change_of_Löwdin_charge_e": 0.34, "back_bonds_an_atom": {"before": 3.7, "kept": 2.7, "broken": 1.0, "new": {"Ge": 0.2}}, "kept_back_bonds": {"to": "Ge", "length_Å": [2.501, 2.454], "ICOHP_eV": [-4.72, -5.17], "ICOBI": [0.858, 0.859]}}], "broken_back_bonds_in_the_cell": 7}, "levels_eV": {"about": "The edges are the highest filled and lowest empty levels on the mesh, from the vacuum over the top face. The whole slab's are often states of its untreated back, so the upper half's take only levels with a third or more of their weight above about the starting slab's middle, and can jump by 1 eV or more as a level crosses that share. They are a thin slab's, which may be surface states, and aren't the bulk's ionisation energy or electron affinity.", "edges": {"r²SCAN+rVV10": {"before": {"whole_slab": [-4.66, -4.32], "upper_half": [-4.66, -4.32]}, "after": {"whole_slab": [-5.38, -5.1], "upper_half": [-5.38, -5.1]}}, "HSE06": {"before": {"whole_slab": [-4.73, -4.1], "upper_half": [-4.73, -4.1]}, "after": {"whole_slab": [-5.53, -4.95], "upper_half": [-5.53, -4.95]}}}, "rise_of_the_vacuum_level_over_the_held_atoms'_potential": {"RPBE": 0.7, "rev-vdW-DF2": 0.69, "HSE06": 0.74}}, "other_structures": {"others_that_r²SCAN+rVV10_relaxed_to_within_0.01_to_0.2_eV_a_cell": 5, "some_with_other_sites_or_bonds (which needn't be the next lowest)": [{"r²SCAN+rVV10_energy_above_this_one_eV_a_cell": -0.01, "added_atoms": "5 Cl bonded to 1 Ge; 1 Cl bonded to 2 Ge. Broken bonds of the surface's own: 9. New ones: 3."}, {"r²SCAN+rVV10_energy_above_this_one_eV_a_cell": 0.1, "added_atoms": "5 Cl bonded to 1 Ge; 1 Cl bonded to 2 Ge. Broken bonds of the surface's own: 7. New ones: 3."}, {"r²SCAN+rVV10_energy_above_this_one_eV_a_cell": 0.75, "added_atoms": "6 Cl bonded to 1 Ge. Broken bonds of the surface's own: 0."}]}, "structure": {"about": "Relaxed in r²SCAN+rVV10, in Cartesian Å, and without its 60 deepest atoms.", "cell": [[13.856, 0.0, 0.0], [-6.928, 12.0, 0.0], [0.0, 0.0, 30.0]], "added": ["Cl 10.02 0.15 13.81", "Cl -0.05 3.97 13.04", "Cl 3.45 1.98 13.03", "Cl 6.95 7.99 13.00", "Cl 3.36 6.22 12.98", "Cl -3.41 9.95 12.91"], "others": ["Ge -0.14 9.93 13.10", "Ge 2.29 10.41 12.78", "Ge 9.28 3.97 12.26", "Ge 0.02 0.05 11.48", "Ge 0.02 8.18 11.08", "Ge 0.04 11.74 11.05", "Ge 7.11 3.98 10.86", "Ge 3.50 1.95 10.85", "Ge 0.00 3.98 10.85", "Ge 10.34 5.85 10.83", "Ge 6.91 8.05 10.82", "Ge 3.46 6.05 10.80", "Ge 3.55 10.00 10.74", "Ge 10.35 2.11 10.73", "Ge -3.46 10.01 10.71", "Ge 5.90 1.89 10.28", "Ge -1.12 6.08 10.26", "Ge 12.75 1.90 10.18", "Ge 5.91 10.20 10.15", "Ge 5.82 5.98 10.13", "Ge 2.15 0.01 10.13", "Ge 2.34 3.99 10.11", "Ge 9.23 7.94 10.10", "Ge 9.21 0.02 10.04", "Ge 2.26 8.05 10.01", "Ge -1.15 9.95 9.89", "Ge 9.25 4.00 9.62"]}, "run_times": ["r²SCAN+rVV10 relaxation of the starting surface in our DFT code, with other functionals' single points (87 atoms): 3,707 s on 16 vCPUs (Intel Xeon Platinum 8375C).", "r²SCAN+rVV10 relaxations of a gas in our DFT code, with other functionals' single points, 8 runs (1 to 5 atoms): 29 to 471 s each on 8 vCPUs (AMD EPYC).", "relaxations with the treatment undone, on the learned potential PET-MAD-S (1.6): 42 s on 16 vCPUs (AMD EPYC 9755).", "r²SCAN+rVV10 relaxations of the surfaces that products leave behind, in our DFT code, with other functionals' single points, 2 runs (86 to 88 atoms): 8,936 to 11,649 s each on 32 vCPUs (AMD EPYC 9755, Intel Xeon 6975P-C).", "HSE06 single points in our DFT code, from r²SCAN+rVV10's states, 2 runs (87 to 91 atoms): 128 to 257 s each on one H100.", "basin hopping on the learned potentials PET-MAD-XS and PET-MAD-S (1.6), 3 runs (93 atoms): 1,084 to 1,433 s each on 16 vCPUs (AMD EPYC, Intel Xeon).", "random changes to structures, with no calculation: 6 s on 4 vCPUs (Intel Xeon).", "relaxations with a learned potential, and not DFT, 3 runs (93 atoms): 1 to 18 s each on one shared H100.", "r²SCAN+rVV10 relaxations of a coverage's candidates in our DFT code, with other functionals' single points, 2 runs (93 atoms): 5,607 to 11,998 s each on 16 vCPUs (AMD EPYC 9755, Intel Xeon)."]}